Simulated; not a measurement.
{"formula": "Mn5CrO8", "space_group": "C2/m", "property": "magnetic ground state among collinear orders", "method": {"name": "r²SCAN+U (U = 1.7 eV on Mn and 1 eV on Cr)", "program": "dft", "known_error": "On oxides and halides with a U in our tests, it told rightly whether a magnet has a net moment or is an antiferromagnet in 158 of 184, missed measured ordered moments by 0.3 μB on average, and gave an order to 10 of 11 that really have none. Its competing phases and elements may have used one too. Put on one zero, their energies agreed within 0.13 meV per atom in nine of ten, but about one magnetic run in fifty ended in another state."}, "notes": ["The moments are spins alone, and a site's is that within a sphere whose radius is about 0.4 of its atom's shortest bond.", "A label such as Mn1 counts that element's sites, in the structure's order.", "In our tests on oxides, the gap in r²SCAN with a U missed measured ones by 0.5 eV on average, and was about as often too wide as too narrow."], "caution": "Some of these results are doubtful; see the notes after them.", "structure": {"cell": {"a": 10.77, "b": 5.831, "c": 5.86, "beta": 122.26}, "sites": [["Mn", "2a", 0, 0, 0], ["Mn", "4f", 0.25, 0.25, 0.5], ["Mn", "4i", 0.3718, 0, 0.1162], ["Cr", "2c", 0, 0, 0.5], ["O", "4i", 0.2238, 0, 0.6999], ["O", "4i", 0.2486, 0, 0.2841], ["O", "8j", 0.0056, 0.2236, 0.2495]], "relaxed_in": "r²SCAN+U (U = 1.7 eV on Mn and 1 eV on Cr)", "starting_structure": "a calculated one from the Materials Project"}, "values": {"magnetic_order": "antiferromagnetic", "kind_of_order_is_decided_in_this_method": false, "net_moment_μB_per_formula_unit": 0.0, "site_moments_μB": {"Mn1": [3.39, -3.39], "Mn2": [3.36, -3.36], "Mn3": [4.0, -4.0], "Cr": [2.4, -2.4], "O2": [0.04, -0.04], "O3": [0.06, -0.06, 0.04, -0.04]}, "list_of_orders": [{"order": "the ground state's order (spins opposed in all of the Mn2–Mn2 pairs at 2.93 Å, all of the Cr–Mn1 pairs at 2.95 Å, none of the Mn1–Mn3 pairs at 3.46 Å and 2/3 of the Mn3–Mn3 pairs at 3.68 Å)", "energy_meV_per_magnetic_atom": -28}, {"order": "spins opposed in all of the Mn2–Mn2 pairs at 2.93 Å, all of the Cr–Mn1 pairs at 2.95 Å, half of the Mn1–Mn3 pairs at 3.46 Å and all of the Mn3–Mn3 pairs at 3.68 Å", "energy_meV_per_magnetic_atom": -26}, {"order": "spins opposed in none of the Mn2–Mn2 pairs at 2.93 Å, all of the Cr–Mn1 pairs at 2.95 Å, half of the Mn1–Mn3 pairs at 3.46 Å and all of the Mn3–Mn3 pairs at 3.68 Å", "energy_meV_per_magnetic_atom": -24}, {"order": "Cr opposed to Mn (spins opposed in none of the Mn2–Mn2 pairs at 2.93 Å, all of the Cr–Mn1 pairs at 2.95 Å, none of the Mn1–Mn3 pairs at 3.46 Å and none of the Mn3–Mn3 pairs at 3.68 Å)", "energy_meV_per_magnetic_atom": -0.2}, {"order": "parallel spins", "energy_meV_per_magnetic_atom": 0}]}, "ground_state": {"method": "r²SCAN+U", "program": "dft", "energy_above_hull_meV_per_atom": 12}, "notes_on_the_results": {"notes": ["By their coarse meshes of k-points, the list's energies can be several meV off.", "The magnetic order is undecided, since the lowest states are too close to rank with confidence. One of them has a net moment of 1.0 μB per formula unit, and the values are for another. Spins are opposed in all of the Mn2–Mn2 pairs at 2.92 Å and in all of the Cr–Mn1 pairs at 2.93 Å.", "This is the lowest state found from 22 collinear starts. The list's distances and energies, per Mn or Cr atom, are from rougher runs with fewer k-points, on the structure relaxed from parallel spins. With the two compared states relaxed and with the full k-points, this state lies 31 meV per Mn or Cr atom below parallel spins. The gap depends on the order: in r²SCAN+U and on the same k-points, another state, with a net moment of 1.0 μB per formula unit, has a gap that is 0.16 eV narrower. The list leaves out further states, from −23 up.", "The electrons with a U may settle in several states, and this is the lowest that a search found in this cell."]}}